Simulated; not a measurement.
{"formula": "Cr2O2ClF", "space_group": "Pmm2", "property": "effective masses", "method": {"name": "r²SCAN+U+rVV10 without spin–orbit coupling or phonons, as the bare bands' conductivity masses, averaged over each edge's carriers at 300 K", "program": "The DFT code and BoltzTraP2 26.3.1", "known_error": "We have no test on magnets, whose masses depend strongly on the functional and the U."}, "notes": ["The layers lie in the ab plane.", "A carrier's mass is the harmonic mean over directions.", "The distance to the next band is the least at one k-point, among the states within 0.1 eV of the edge.", "A density-of-states mass is that of one band with both spins which would hold as many carriers.", "The moments are held in their order, which a real crystal may have lost at 300 K. Another order, even of nearly the same energy, can halve or double a heavy mass.", "These masses can depend strongly on the U, and with the same U two codes differed by a quarter in one of our tests. Real carriers in such a crystal may hop as small polarons, which are left out.", "Coordinates of k are in the reciprocal axes of the conventional cell.", "The remaining notes are on the crystal's structure and ground state.", "In our tests on oxides, the gap in r²SCAN with a U missed measured ones by 0.5 eV on average, and was about as often too wide as too narrow.", "r²SCAN+U+rVV10 can choose the wrong magnetic order, or give one to a crystal that really has none."], "caution": "Some of these results are doubtful; see the notes after them.", "values": {"electron_mass_mₑ": 2.1, "electron_masses_by_direction_mₑ": {"along b": 0.78, "along a": 7.2, "along c": 32}, "electron_mass_within_layers_mₑ": 1.4, "electron_density_of_states_mass_mₑ": 4.6, "effective_density_of_conduction_states_at_300_K_per_cm3": 2.5e+20, "conduction_bottom_at": "near k = (0.31, 0, 0.47)", "distance_to_the_next_conduction_band_of_its_spin_eV": 0.09, "distance_to_the_conduction_bottom_of_the_other_spin_eV": 0.68, "hole_mass_mₑ": 1.5, "hole_masses_by_direction_mₑ": {"along b": 0.6, "along a": 3.2, "along c": 29}, "hole_mass_within_layers_mₑ": 1.0, "hole_density_of_states_mass_mₑ": 1.8, "effective_density_of_valence_states_at_300_K_per_cm3": 6e+19, "valence_top_at": "zone-boundary point k = (0, 0, 0.5)", "distance_to_the_next_valence_band_of_its_spin_eV": 0.63, "distance_to_the_valence_top_of_the_other_spin_eV": 1.41}, "structure": {"cell": {"a": 3.083, "b": 3.871, "c": 6.683}, "sites": [["Cr", "1a", 0, 0, 0], ["Cr", "1d", 0.5, 0.5, 0.2543], ["O", "1b", 0, 0.5, 0.0606], ["O", "1c", 0.5, 0, 0.193], ["Cl", "1b", 0, 0.5, 0.5111], ["F", "1c", 0.5, 0, 0.8197]], "relaxed_in": "r²SCAN+U+rVV10 (U = 1 eV on Cr)", "starting_structure": "a calculated one from the Open Quantum Materials Database"}, "ground_state": {"method": "r²SCAN+U+rVV10", "program": "dft", "energy_above_hull_meV_per_atom": 51, "magnetic_order": "ferromagnetic", "kind_of_order_is_decided_in_this_method": false}, "notes_on_the_results": {"notes": ["The gap of these bands, 2.20 eV, is well under HSE06's, 3.67, but HSE06 can overstate the gaps of such compounds, so either may be the nearer.", "The remaining notes are on the crystal's structure and ground state.", "The magnetic order is undecided, since the lowest states are too close to rank with confidence."]}, "run_times": {"this_property": ["r²SCAN+U+rVV10 single point with band energies, 5 runs (6 atoms, 576 k-points, spin-polarised): from 6 s (bands at 278 k-points) to 24 s (bands at 248 k-points) on 16 vCPUs, summing to 83 s.", "r²SCAN+U+rVV10 single point with band energies (6 atoms, 576 k-points, bands at 1 k-point, spin-polarised): 29 s on 4 vCPUs (Intel Xeon).", "BoltzTraP2, band interpolation and Boltzmann transport (6 atoms, 5 bands, 616 irreducible k-points): 10 s on 4 vCPUs (Intel Xeon).", "Together these used 25 vCPU-minutes."]}}